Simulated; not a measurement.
{"formula": "K3CuCd2F9", "space_group": "C2/m", "property": "electric field gradients and quadrupole couplings", "method": {"name": "r²SCAN+U (U = 3 eV on Cu)", "program": "dft", "known_error": "In our tests on 74 crystals, none a known magnet or with a U, 83 quadrupole couplings lay typically 10% from the measured ones, but small ones can be far off, and in four salts with nearly degenerate d orbitals Fe's Mössbauer splittings were mostly 1.6 to 3 times too large."}, "notes": ["The gradients are for atoms at rest. Vzz is the tensor's principal value of largest size. A coupling is the size of eQVzz/h, for the isotope's tabulated quadrupole moment Q (Stone, IAEA, INDC(NDS)-0833, 2021). A site's number counts its element's sites in the structure's order.", "The gradients are those of the magnetic state, whose order, uneven filling of the orbitals or slight distortion can give a site a gradient or an asymmetry that the structure's symmetry forbids. Where it makes a site's atoms differ, the largest is given. An NQR line leaves out the hyperfine field of that order, which would split it.", "The remaining notes are on the crystal's structure and ground state.", "In our tests on five chlorides and bromides, the gap in r²SCAN with a U was up to 1.5 eV too narrow. We have tested no fluoride, whose gap may be several eV too narrow.", "r²SCAN+U can choose the wrong magnetic order, or give one to a crystal that really has none.", "With a U, an order of the d orbitals can distort a crystal far more than it really does."], "caution": "Some of these results are doubtful; see the notes after them.", "values": {"sites": {"K1": {"Vzz_1e21_V_per_m2": -2.39, "asymmetry": 0.12, "isotope": "39K", "quadrupole_coupling_size_MHz": 3.49, "highest_NQR_line_MHz": 1.75}, "K2": {"Vzz_1e21_V_per_m2": 0.56, "asymmetry": 0.85, "isotope": "39K", "quadrupole_coupling_size_MHz": 0.81, "highest_NQR_line_MHz": 0.451}, "Cu": {"Vzz_1e21_V_per_m2": 28.4, "asymmetry": 0.01, "Vzz_axis": "towards a neighbouring F", "isotope": "63Cu", "quadrupole_coupling_size_MHz": 151, "highest_NQR_line_MHz": 75.6}, "Cd": {"Vzz_1e21_V_per_m2": 3.23, "asymmetry": 0.5}, "F1": {"Vzz_1e21_V_per_m2": 7.58, "asymmetry": 0.03}, "F2": {"Vzz_1e21_V_per_m2": 7.66, "asymmetry": 0.07}, "F3": {"Vzz_1e21_V_per_m2": 10.5, "asymmetry": 0.03}, "F4": {"Vzz_1e21_V_per_m2": 8.23, "asymmetry": 0.02}}}, "structure": {"cell": {"a": 10.344, "b": 6.035, "c": 7.372, "beta": 92.03}, "sites": [["K", "2a", 0, 0, 0], ["K", "4i", 0.3383, 0, 0.3257], ["Cu", "2c", 0, 0, 0.5], ["Cd", "4i", 0.3271, 0, 0.8164], ["F", "2b", 0, 0.5, 0], ["F", "4e", 0.25, 0.25, 0], ["F", "4i", 0.1264, 0, 0.6908], ["F", "8j", 0.1039, 0.2437, 0.3658]], "relaxed_in": "r²SCAN+U (U = 3 eV on Cu)", "starting_structure": "a calculated one from the Alexandria database"}, "ground_state": {"method": "r²SCAN+U", "program": "dft", "energy_above_hull_meV_per_atom": 21, "magnetic_order": "antiferromagnetic"}, "notes_on_the_results": {"notes": ["By Löwdin's projections, Cu's d orbitals hold 9.14 electrons, and dxy + dx²−y² − (dxz + dyz)/2 − dz² is +0.81, with z along the axis of Vzz. These counts move charge from anions to cations, so they compare only between sites with like neighbours, and to about 0.03 electron. A positive imbalance makes Vzz more positive, but uneven p orbitals, which aren't counted, often outweigh it.", "Where the asymmetry is near 1, Vzz's sign and axis say little.", "The remaining notes are on the crystal's structure and ground state.", "The crystal's relaxation began in space group P-3m1 with 15 atoms in the primitive cell, and didn't keep that symmetry.", "The electrons with a U may settle in several states, and this is the lowest that a search found in this cell."]}, "run_times": {"this_property": ["r²SCAN+U single point with electric field gradients (30 atoms, 90 k-points, spin-polarised): 52 s on 16 vCPUs (Intel Xeon).", "r²SCAN+U single point (30 atoms, 90 k-points, spin-polarised): 77 s on 16 vCPUs (Intel Xeon).", "Together these used 34 vCPU-minutes."]}}